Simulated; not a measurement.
{"formula": "Ca8IrBi2", "space_group": "C2/m", "property": "electric field gradients and quadrupole couplings", "method": {"name": "r²SCAN", "program": "dft", "known_error": "These runs use the DFT code's usual PAW data, as the ground state did."}, "notes": ["Spin–orbit coupling is left out, which can move the gradients at and beside Ir and Bi. In our tests it moved some heavy elements' by next to nothing, and Bi's in Bi₂Se₃ by over half.", "The gradients are those of the magnetic state, whose order, uneven filling of the orbitals or slight distortion can give a site a gradient or an asymmetry that the structure's symmetry forbids. Where it makes a site's atoms differ, the largest is given. An NQR line leaves out the hyperfine field of that order, which would split it.", "The remaining notes are on the crystal's structure and ground state.", "r²SCAN can give a metal moments that are too large, or that the real one lacks, and can choose the wrong order."], "caution": "Some of these results are doubtful; see the notes after them.", "structure": {"cell": {"a": 20.191, "b": 5.187, "c": 7.024, "beta": 106.05}, "sites": [["Ca", "4i", 0.0849, 0, 0.4151], ["Ca", "4i", 0.1404, 0, 0.9679], ["Ca", "4i", 0.2837, 0, 0.6979], ["Ca", "4i", 0.4741, 0, 0.1912], ["Ir", "2a", 0, 0, 0], ["Bi", "4i", 0.3157, 0, 0.2643]], "relaxed_in": "r²SCAN", "starting_structure": "a calculated one from the Alexandria database"}, "values": {"sites": {"Ca1": {"Vzz_1e21_V_per_m2": 2.26, "asymmetry": 0.65, "isotope": "43Ca", "quadrupole_coupling_size_MHz": 2.23, "highest_NQR_line_MHz": 0.456}, "Ca2": {"Vzz_1e21_V_per_m2": -2.86, "asymmetry": 0.05, "isotope": "43Ca", "quadrupole_coupling_size_MHz": 2.82, "highest_NQR_line_MHz": 0.605}, "Ca3": {"Vzz_1e21_V_per_m2": 1.03, "asymmetry": 0.52, "isotope": "43Ca", "quadrupole_coupling_size_MHz": 1.01, "highest_NQR_line_MHz": 0.211}, "Ca4": {"Vzz_1e21_V_per_m2": -2.86, "asymmetry": 0.7, "isotope": "43Ca", "quadrupole_coupling_size_MHz": 2.82, "highest_NQR_line_MHz": 0.574}, "Ir": {"Vzz_1e21_V_per_m2": -4.36, "asymmetry": 0.29, "isotope": "191Ir", "quadrupole_coupling_size_MHz": 86.0, "highest_NQR_line_MHz": 43.6}, "Bi": {"Vzz_1e21_V_per_m2": 11.8, "asymmetry": 0.25, "Vzz_axis": "at 53° to its shortest bond (to Ca)", "isotope": "209Bi", "quadrupole_coupling_size_MHz": 120, "highest_NQR_line_MHz": 19.9}}}, "ground_state": {"method": "r²SCAN", "program": "dft", "energy_above_hull_meV_per_atom": 101, "magnetic_order": "ferromagnetic", "kind_of_order_is_decided_in_this_method": false}, "notes_on_the_results": {"notes": ["The gradients are for atoms at rest. Vzz is the tensor's principal value of largest size. A coupling is the size of eQVzz/h, for the isotope's tabulated quadrupole moment Q (Stone, IAEA, INDC(NDS)-0833, 2021, and for Bi arXiv:2503.19488). A site's number counts its element's sites in the structure's order.", "The gradient at Ir is less sure than the known error says.", "At Ca1, Ca2, Ca3, Ca4 and Ir, a coarser mesh of k-points may change the gradient by up to a quarter, or by 0.04 × 10²¹ V/m² where it is small.", "The remaining notes are on the crystal's structure and ground state.", "The magnetic order is undecided, since a rougher run with opposed spins, which are slight within the atomic spheres, ended near or below parallel spins and wasn't followed up."]}, "run_times": {"this_property": ["r²SCAN single point with electric field gradients (11 atoms, 576 k-points, spin-polarised): 3.4 min on 16 vCPUs (Intel Xeon).", "r²SCAN single point with electric field gradients on a coarser k-mesh as a check (11 atoms, 280 k-points, spin-polarised): 77 s on 16 vCPUs (Intel Xeon).", "Together these used 75 vCPU-minutes."]}}